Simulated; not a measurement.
{"formula": "Sr3CaCu4O8", "space_group": "Pmmm", "property": "magnetic ground state among collinear orders", "method": {"name": "r²SCAN+U (U = 3 eV on Cu)", "program": "dft", "known_error": "It can choose the wrong order, or give one to a crystal that really has none, and on three antiferromagnets of divalent Cu in our tests, r²SCAN with a U made the strongest coupling 1.3 to 1.9 times the measured one. Its competing phases and elements may have used one too. Put on one zero, their energies agreed within 0.13 meV per atom in nine of ten, but about one magnetic run in fifty ended in another state."}, "notes": ["The moments are spins alone, and a site's is that within a sphere whose radius is about 0.4 of its atom's shortest bond.", "A label such as Cu1 counts that element's sites, in the structure's order.", "In our tests on ten oxides and oxychlorides of divalent Cu, the gap in r²SCAN with a U missed measured ones by 0.4 eV on average, and was from 1.0 too narrow to 0.4 too wide."], "caution": "Some of these results are doubtful; see the notes after them.", "values": {"magnetic_order": "antiferromagnetic", "kind_of_order_is_decided_in_this_method": true, "net_moment_μB_per_formula_unit": 0.0, "site_moments_μB": {"Cu1": [0.55, -0.55], "Cu2": [0.55, -0.55], "O5": [0.1, -0.1, 0.0]}, "list_of_orders": [{"order": "the ground state's order (spins opposed in all of the Cu1–Cu1 pairs at 3.36 Å, all of the Cu2–Cu2 pairs at 3.84 Å, all of the Cu1–Cu1 pairs at 3.91 Å, all of the Cu2–Cu2 pairs at 3.91 Å and half of the Cu1–Cu2 pairs at 3.93 Å)", "energy_meV_per_magnetic_atom": -101}, {"order": "spins opposed in all of the Cu1–Cu1 pairs at 3.36 Å, all of the Cu2–Cu2 pairs at 3.84 Å, all of the Cu1–Cu1 pairs at 3.91 Å, all of the Cu2–Cu2 pairs at 3.91 Å and all of the Cu1–Cu2 pairs at 3.93 Å", "energy_meV_per_magnetic_atom": -100}, {"order": "spins opposed in none of the Cu1–Cu1 pairs at 3.36 Å, all of the Cu2–Cu2 pairs at 3.84 Å, all of the Cu1–Cu1 pairs at 3.91 Å, all of the Cu2–Cu2 pairs at 3.91 Å and half of the Cu1–Cu2 pairs at 3.93 Å", "energy_meV_per_magnetic_atom": -98}, {"order": "spins opposed in none of the Cu1–Cu1 pairs at 3.36 Å, all of the Cu2–Cu2 pairs at 3.84 Å, none of the Cu1–Cu1 pairs at 3.91 Å, none of the Cu2–Cu2 pairs at 3.91 Å and half of the Cu1–Cu2 pairs at 3.93 Å", "energy_meV_per_magnetic_atom": 0}]}, "structure": {"cell": {"a": 3.361, "b": 3.92, "c": 15.596}, "sites": [["Sr", "1a", 0, 0, 0], ["Sr", "2q", 0, 0, 0.2528], ["Ca", "1c", 0, 0, 0.5], ["Cu", "2t", 0.5, 0.5, 0.1259], ["Cu", "2t", 0.5, 0.5, 0.3778], ["O", "1f", 0.5, 0.5, 0], ["O", "1h", 0.5, 0.5, 0.5], ["O", "2s", 0.5, 0, 0.1264], ["O", "2s", 0.5, 0, 0.3818], ["O", "2t", 0.5, 0.5, 0.2521]], "relaxed_in": "r²SCAN+U (U = 3 eV on Cu)", "starting_structure": "a calculated one from the Materials Project"}, "ground_state": {"method": "r²SCAN+U", "program": "dft", "energy_above_hull_meV_per_atom": 25}, "notes_on_the_results": {"notes": ["By their coarse meshes of k-points, the list's energies can be several meV off.", "Spins are opposed in all of the Cu1–Cu1 pairs at 3.36 Å and in all of the Cu2–Cu2 pairs at 3.36 Å. The pairs that O bridges at over 140° are Cu–O–Cu at 3.81 Å (180°), all opposed; and Cu–O–Cu at 3.92 Å (176 to 180°), 6/7 opposed.", "This is the lowest state found from 36 collinear starts. The list's distances and energies, per Cu, are from rougher runs with fewer k-points, on the structure relaxed from parallel spins. With the two compared states relaxed and with the full k-points, this state lies 97 meV per Cu below the state that parallel spins led to. Some spins of a parallel start turned over by themselves, so there is no relaxed parallel state to compare with. The list leaves out further states, from −80 up. In the list, the state at 0 is a metal.", "The electrons with a U may settle in several states, and this is the lowest that a search found in this cell."]}}